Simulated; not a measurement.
{"formula": "Li2MnBr4", "space_group": "Cmmm", "property": "quasiparticle band gap", "method": {"name": "G₀W₀ from r²SCAN, without phonons or spin–orbit coupling, but for the values that name the coupling", "program": "VASP 6.6.1", "known_error": "In our tests on 16 magnetic insulators of 3d metals, G₀W₀ from r²SCAN missed the measured gap, mostly an optical one, by 0.35 eV on average and by 1.1 at worst, and was usually too narrow."}, "notes": ["The d orbitals of Mn are filled as in the ground state, but neither r²SCAN nor G₀W₀ has a U.", "Whether the gap is direct is judged in the zone of the magnetic cell, which is twice as large as the crystal's primitive cell and folds its bands.", "Excitations within a partly filled d shell can absorb light far below this gap.", "VASP gives the quasiparticle levels, in the ground state's magnetic order, and our own scripts extrapolate them in k-points and basis and interpolate them between k-points.", "The remaining notes are on the crystal's structure and ground state.", "r²SCAN+U can choose the wrong magnetic order, or give one to a crystal that really has none."], "caution": "Some of these results are doubtful; see the notes after them.", "structure": {"cell": {"a": 7.798, "b": 11.061, "c": 3.885}, "sites": [["Li", "4e", 0.25, 0.25, 0], ["Mn", "2c", 0.5, 0, 0.5], ["Br", "4g", 0.259, 0, 0], ["Br", "4j", 0, 0.2563, 0.5]], "relaxed_in": "r²SCAN+U (U = 1.7 eV on Mn)", "starting_structure": "a calculated one from the Materials Project"}, "values": {"band_gap_eV": 5.66, "gap_type": "direct, or nearly so", "least_direct_gap_eV": 5.66, "numerical_error_eV": 0.19, "band_gap_with_spin_orbit_eV": 5.63, "band_gap_in_r²SCAN_eV": 2.98, "quasiparticle_weight_at_valence_top": 0.79, "quasiparticle_weight_at_conduction_bottom": 0.74}, "ground_state": {"method": "r²SCAN+U", "program": "our DFT code", "energy_above_hull_meV_per_atom": 3, "band_gap_eV": 3.86, "magnetic_order": "antiferromagnetic"}, "notes_on_the_results": {"notes": ["Other k-points, in another valley or along a flat band, lie so near an edge in energy that whether the gap is direct is too close to tell.", "By their charge within the atoms' spheres, the states at the top are 44% Br p and 37% Mn d, and those at the bottom 69% Mn d. In these runs r²SCAN's own gap is 2.98 eV. The electrons' permittivity ε∞, in the RPA on r²SCAN's orbitals, is 3.1 on the finest mesh. The quasiparticles' weights Z are 0.79 at the top and 0.74 at the bottom.", "Convergence: meshes of 4 and 16 k-points, with the screening and the empty bands cut off at 100 eV, put the two edge states 5.92 eV apart. Extrapolating the mesh changes that by +0.01 eV, and extrapolating the basis by −0.27 eV. These steps are numerical, and only their sum is G₀W₀'s gap. The basis's effect was found on a coarse mesh, in the chemical cell with parallel spins, with cutoffs of up to 340 eV, and carried to these states by a fit on their orbitals. The gap's numerical error is about ±0.19 eV, mostly from the basis.", "With spin–orbit coupling and the spins along c, the gap is 5.63 eV. The shifts are those of like states in self-consistent r²SCAN+U, at the edges' k-points and others near them in energy. That run has a U of 4 eV, starts from the collinear filling of the d orbitals, and tries no other."]}, "run_times": {"this_property": ["Our DFT code, r²SCAN+U single point with band energies (14 atoms, 120 k-points, bands at 2 k-points, spin-polarised): 5 s on 16 vCPUs (AMD EPYC)."]}}